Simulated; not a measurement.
{"formula": "MgCdSe2", "space_group": "P-4m2", "property": "electric field gradients and quadrupole couplings", "method": {"name": "r²SCAN+rVV10", "program": "dft", "known_error": "In our tests on 74 crystals, 83 quadrupole couplings of various elements lay typically 10% from the measured ones, and within 25% four times in five, though small ones can be far off."}, "notes": ["The gradients are for atoms at rest. Vzz is the tensor's principal value of largest size. A coupling is the size of eQVzz/h, for the isotope's tabulated quadrupole moment Q (Stone, IAEA, INDC(NDS)-0833, 2021).", "The remaining notes are on the crystal's structure and ground state.", "The gap in r²SCAN+rVV10 is typically 20 to 30% too narrow, by our tests."], "caution": "Some of these results are doubtful; see the notes after them.", "values": {"sites": {"Mg": {"Vzz_1e21_V_per_m2": 0.23, "asymmetry": 0.0, "Vzz_axis": "along c", "isotope": "25Mg", "quadrupole_coupling_size_MHz": 1.13, "highest_NQR_line_MHz": 0.338}, "Cd": {"Vzz_1e21_V_per_m2": -1.05, "asymmetry": 0.0}, "Se": {"Vzz_1e21_V_per_m2": -6.71, "asymmetry": 0.86}}}, "structure": {"cell": {"a": 4.259, "c": 5.991}, "sites": [["Mg", "1a", 0, 0, 0], ["Cd", "1c", 0.5, 0.5, 0.5], ["Se", "2g", 0, 0.5, 0.2388]], "relaxed_in": "r²SCAN+rVV10", "starting_structure": "a calculated one, made by putting other elements into a structure from the Materials Project or the Crystallography Open Database and relaxing it with the learned potential PET-OMat"}, "ground_state": {"method": "r²SCAN+rVV10", "program": "dft", "energy_above_hull_meV_per_atom": 14, "magnetic_order": "none"}, "notes_on_the_results": {"notes": ["Where the asymmetry is near 1, Vzz's sign and axis say little."]}, "run_times": {"this_property": ["r²SCAN+rVV10 single point with electric field gradients (4 atoms, 360 k-points): 10 s on 4 vCPUs (Intel Xeon)."]}}